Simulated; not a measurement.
{"material": "amorphous SiO₂/largely crystalline HfO₂ with an oxide layer of 75% Lu and 25% La", "family": "dipole layers between amorphous silica and largely crystalline hafnia", "design": {"dopant": "La", "codopant": "Lu", "share": 75}, "added_cations_1e14_per_cm2": {"La": 1.81, "Lu": 5.44}, "method": "Learned potentials made this structure. NEP89 quenched the two films, and PET-MAD relaxed them, and then, with every mass set to 25 u, melted the middle of the stack at 5000 K, held it at 3200 K for 4.5 ps, cooled it to 1400 K in 9 ps and then to 100 K, and relaxed it. r²SCAN at 500 eV (PAW, Γ point, dipole correction) then relaxed it for up to 12 steps, towards 0.12 eV/Å. Atoms tagged 0 stayed where the potentials put them, and those tagged 2 moved as one body. The undoped stacks' and crystalline oxides' values were calculated beforehand in the DFT code, with the same PAW files. A threshold shift is the vacuum step of a blank, which is the same stack with a layer of HfO₂, less this stack's.", "check_against_measurements": "This method missed its check: for six elements, differences between mean shifts were 0.32 V off, where 0.25 was allowed and predicting no change gives 0.44. That supports a large change's direction, and not its size. The other quantities are unchecked. No measured shift was compared for Lu.", "limits": "There is no silicon channel, gate metal or fixed charge, and the layer was put at the interface by hand. The potentials have no explicit long-range electrostatics. PET-MAD's energies favour large dipoles more than r²SCAN's do, so it probably exaggerates differences between layers. The slab's free faces can set its gap. The melt's height is fixed by an assumed volume for each oxide, which the added thickness mostly repeats.", "note": "This is one small glass. Its step scatters from glass to glass by 0.6 to 1.2 V, depending on the layer, so only the mean of many is a prediction. A state's shares are as the DFT code divides it among the atoms, and another division would give other shares.", "zero_of_the_shifts": "The blank only adds HfO₂ to HfO₂, which should shift nothing, yet its vacuum step lies 0.26 ± 0.05 V from that of the stack with no layer, for an unknown cause. So the zero of these shifts is unsure by about that much, and those from the blank were mostly more negative than the measured ones.", "threshold_shift_of_all_cells_V": {"mean": -0.294, "standard_error": 0.073, "cells": 128, "mean_from_the_stack_with_no_layer": -0.029}, "r2SCAN": {"vacuum_step_hafnia_less_silica_eV": -3.579, "slab_gap_eV": 1.494, "highest_filled_state_shares": {"O": 0.94, "Si": 0.02, "Hf": 0.0, "La": 0.0, "Lu": 0.04}, "lowest_empty_state_shares": {"O": 0.4, "Si": 0.0, "Hf": 0.6, "La": 0.0, "Lu": 0.0}, "threshold_shift_V": 1.957, "largest_force_left_eV_per_angstrom": 0.115, "dopants": {"La": {"effective_coordination_number": 3.78, "oxygen_bond_angstrom": 2.319, "share_of_its_oxygens_on_Si": 0.89, "share_of_its_oxygens_on_Hf": 0.44}, "Lu": {"effective_coordination_number": 4.88, "oxygen_bond_angstrom": 2.191, "share_of_its_oxygens_on_Si": 0.62, "share_of_its_oxygens_on_Hf": 0.42}}, "Si_O_Si_bridges": 36, "oxygens_on_one_Si": 24, "O_O_bonds": 0}, "structure_from_the_learned_potentials": {"cell_angstrom": [10.5, 10.5, 29.0], "elements": "O Si O Si O O O Si Si Si Si O O O O O O O Si O O O O O O O O Si Si O O O Si Si Si Si O O O O O Si O Si Si O O Si O O O Si Si Si O O Si O O O O O O O O O O Si Si O O Si O O O O Hf O Hf O Hf O O O O O O O Hf O O O O Hf O Hf Hf Hf Hf Hf O O O O O O O O Hf Hf O O O O O O O O Hf Hf O O Hf O Hf O O Hf O Hf O Hf O O Hf O Hf O Hf Hf O Hf O O O La O Lu Lu O O O O O La Lu Lu O O Lu O Lu O O", "tags": "11100011011101111000110011011101001011001111000111100000000100000100000112211211111112122112122122112222121111211122211212222222211211212212112211111111111111111111", "positions_angstrom": [[3.894, 3.855, 15.606], [5.193, 6.734, 13.195], [7.274, 2.617, 10.111], [8.991, 2.382, 6.273], [5.299, 9.043, 7.173], [9.316, 6.219, 5.187], [2.413, 1.757, 13.163], [10.064, 4.711, 16.36], [4.609, 7.704, 7.756], [0.142, 4.188, 9.95], [5.807, 1.201, 13.348], [2.653, 1.528, 10.571], [9.418, 9.768, 7.535], [10.228, 0.86, 13.924], [6.904, 5.698, 9.655], [5.216, 6.71, 11.573], [4.191, 5.249, 9.596], [3.86, 3.095, 8.061], [1.38, 1.75, 6.632], [6.755, 5.609, 5.18], [0.337, 4.092, 11.556], [4.938, 7.672, 9.329], [10.026, 8.776, 5.186], [5.055, 3.831, 5.921], [6.539, 2.558, 13.808], [8.771, 0.656, 9.869], [8.08, 2.36, 7.627], [5.428, 6.274, 10.018], [1.054, 8.782, 10.697], [0.734, 9.846, 11.901], [10.437, 7.407, 7.385], [4.854, 1.434, 11.979], [5.292, 5.45, 5.854], [2.692, 6.386, 6.204], [2.497, 0.614, 9.258], [8.342, 5.941, 8.813], [3.774, 5.992, 13.511], [9.673, 5.459, 9.602], [0.071, 2.704, 6.546], [8.96, 0.892, 5.569], [1.757, 4.42, 9.545], [3.382, 2.165, 11.866], [1.755, 7.422, 11.187], [0.13, 9.777, 13.407], [9.948, 10.167, 6.037], [8.339, 5.241, 7.372], [8.464, 3.611, 5.354], [8.528, 2.117, 9.208], [4.882, 0.539, 14.496], [10.184, 3.41, 15.368], [6.265, 9.389, 16.577], [4.161, 2.634, 6.539], [5.199, 0.071, 7.688], [8.218, 5.172, 5.753], [0.951, 0.298, 6.034], [2.693, 2.35, 5.867], [10.4, 7.28, 5.754], [2.547, 5.174, 7.298], [3.906, 0.121, 8.666], [10.206, 8.456, 9.856], [8.208, 7.57, 8.654], [5.4, 6.366, 7.22], [3.919, 6.022, 5.17], [6.625, 0.3, 8.395], [1.715, 1.569, 8.196], [1.848, 9.698, 9.612], [4.995, 1.237, 6.561], [9.597, 8.398, 8.385], [3.162, 4.442, 8.625], [3.12, 7.67, 7.098], [1.366, 6.71, 5.353], [7.632, 9.669, 17.412], [3.199, 9.475, 16.613], [1.852, 9.677, 23.826], [1.853, 6.179, 23.83], [8.398, 6.03, 19.368], [4.386, 4.586, 19.652], [1.851, 2.677, 23.826], [4.675, 8.087, 16.268], [0.335, 6.094, 20.087], [4.183, 0.78, 19.697], [5.597, 6.19, 20.131], [5.165, 2.67, 20.138], [3.146, 6.672, 16.7], [1.524, 4.715, 13.72], [4.257, 4.43, 21.816], [7.743, 2.467, 16.583], [9.507, 4.435, 21.815], [3.003, 7.928, 23.401], [5.37, 9.71, 20.208], [10.284, 9.68, 20.132], [9.511, 7.927, 21.817], [0.732, 7.923, 18.202], [3.0, 0.928, 23.398], [6.778, 0.93, 22.013], [1.676, 6.029, 18.127], [0.417, 9.677, 22.296], [5.668, 6.179, 22.3], [4.149, 8.012, 19.808], [9.713, 7.796, 19.536], [9.504, 0.934, 21.814], [1.532, 4.43, 22.012], [9.544, 9.681, 23.764], [9.542, 2.682, 23.766], [8.201, 2.813, 19.532], [9.545, 6.179, 23.772], [9.972, 2.9, 9.335], [8.072, 8.299, 18.273], [1.7, 10.146, 17.838], [9.535, 4.368, 19.732], [6.782, 4.43, 22.01], [3.047, 6.328, 19.621], [0.148, 2.645, 20.198], [1.761, 1.156, 16.233], [4.254, 0.929, 21.816], [7.104, 6.179, 23.829], [4.294, 9.68, 23.774], [2.9, 4.201, 18.344], [6.724, 2.399, 18.201], [8.249, 0.93, 23.398], [2.48, 1.285, 18.788], [4.294, 6.177, 23.769], [8.254, 7.928, 23.4], [1.537, 7.928, 22.01], [3.0, 4.427, 23.4], [7.101, 2.681, 23.827], [6.784, 7.928, 22.012], [5.664, 2.68, 22.3], [7.103, 9.678, 23.827], [9.471, 1.053, 19.666], [5.25, 7.774, 18.228], [5.665, 9.678, 22.301], [5.967, 4.408, 18.207], [0.037, 4.446, 17.972], [0.414, 2.68, 22.297], [6.094, 6.511, 16.296], [8.252, 4.43, 23.4], [1.528, 0.928, 22.009], [2.761, 5.336, 15.094], [0.416, 6.18, 22.3], [4.96, 1.449, 17.893], [6.756, 6.398, 18.164], [4.259, 7.935, 21.819], [4.291, 2.679, 23.768], [7.675, 0.417, 18.536], [6.671, 4.355, 15.126], [3.468, 3.733, 11.779], [3.212, 2.483, 17.08], [2.806, 0.161, 14.649], [2.882, 9.475, 19.419], [10.388, 0.699, 17.951], [6.616, 6.169, 13.66], [0.918, 5.643, 16.146], [4.971, 8.085, 14.167], [7.395, 8.891, 14.244], [0.569, 2.88, 13.302], [6.799, 0.632, 10.463], [6.849, 0.084, 12.731], [9.358, 8.809, 13.426], [9.658, 1.352, 15.981], [8.641, 9.963, 16.179], [2.261, 5.432, 11.774], [1.304, 9.279, 14.392], [8.592, 5.342, 16.4]]}, "structure_after_r2SCAN": {"cell_angstrom": [10.5, 10.5, 29.0], "elements": "O Si O Si O O O Si Si Si Si O O O O O O O Si O O O O O O O O Si Si O O O Si Si Si Si O O O O O Si O Si Si O O Si O O O Si Si Si O O Si O O O O O O O O O O Si Si O O Si O O O O Hf O Hf O Hf O O O O O O O Hf O O O O Hf O Hf Hf Hf Hf Hf O O O O O O O O Hf Hf O O O O O O O O Hf Hf O O Hf O Hf O O Hf O Hf O Hf O O Hf O Hf O Hf Hf O Hf O O O La O Lu Lu O O O O O La Lu Lu O O Lu O Lu O O", "tags": "11100011011101111000110011011101001011001111000111100000000100000100000112211211111112122112122122112222121111211122211212222222211211212212112211111111111111111111", "positions_angstrom": [[4.151, 3.47, 15.502], [5.38, 6.503, 13.154], [7.321, 2.603, 10.13], [8.991, 2.382, 6.273], [5.299, 9.043, 7.173], [9.316, 6.219, 5.187], [2.529, 1.518, 13.174], [10.363, 4.316, 16.387], [4.609, 7.704, 7.756], [0.143, 4.2, 9.947], [5.873, 1.013, 13.329], [2.63, 1.371, 10.592], [9.418, 9.768, 7.535], [10.375, 0.565, 13.854], [6.904, 5.677, 9.638], [5.29, 6.685, 11.561], [4.167, 5.226, 9.654], [3.86, 3.095, 8.061], [1.38, 1.75, 6.632], [6.755, 5.609, 5.18], [0.383, 4.049, 11.551], [4.915, 7.641, 9.334], [10.026, 8.776, 5.186], [5.055, 3.831, 5.921], [6.673, 2.359, 13.646], [8.862, 0.667, 9.843], [8.08, 2.36, 7.627], [5.436, 6.246, 9.992], [1.147, 8.638, 10.588], [1.0, 9.641, 11.883], [10.437, 7.407, 7.385], [4.884, 1.193, 11.992], [5.292, 5.45, 5.854], [2.692, 6.386, 6.204], [2.472, 0.549, 9.213], [8.342, 5.941, 8.813], [3.959, 5.792, 13.517], [9.663, 5.466, 9.636], [0.071, 2.704, 6.546], [8.96, 0.892, 5.569], [1.772, 4.4, 9.557], [3.437, 1.967, 11.851], [1.855, 7.265, 11.039], [0.295, 9.5, 13.33], [9.948, 10.167, 6.037], [8.339, 5.241, 7.372], [8.464, 3.611, 5.354], [8.561, 2.129, 9.195], [5.029, 0.467, 14.597], [10.364, 3.098, 15.298], [6.636, 8.927, 16.565], [4.161, 2.634, 6.539], [5.199, 0.071, 7.688], [8.218, 5.172, 5.753], [0.951, 0.298, 6.034], [2.693, 2.35, 5.867], [10.4, 7.28, 5.754], [2.547, 5.174, 7.298], [3.906, 0.121, 8.666], [10.217, 8.402, 9.867], [8.208, 7.57, 8.654], [5.4, 6.366, 7.22], [3.919, 6.022, 5.17], [6.625, 0.3, 8.395], [1.715, 1.569, 8.196], [1.845, 9.601, 9.481], [4.995, 1.237, 6.561], [9.597, 8.398, 8.385], [3.162, 4.442, 8.625], [3.12, 7.67, 7.098], [1.366, 6.71, 5.353], [8.04, 9.202, 17.349], [3.535, 9.042, 16.447], [2.255, 9.144, 23.781], [2.256, 5.646, 23.786], [8.812, 5.53, 19.346], [4.829, 4.068, 19.578], [2.253, 2.143, 23.782], [5.029, 7.63, 16.253], [0.755, 5.561, 20.044], [4.626, 0.262, 19.608], [6.007, 5.664, 20.125], [5.585, 2.148, 20.104], [3.493, 6.219, 16.694], [1.71, 4.411, 13.686], [4.66, 3.896, 21.772], [8.152, 1.999, 16.5], [9.91, 3.901, 21.771], [3.406, 7.394, 23.357], [5.807, 9.186, 20.174], [10.686, 9.155, 20.118], [9.913, 7.394, 21.772], [1.165, 7.418, 18.196], [3.402, 0.394, 23.354], [7.181, 0.396, 21.969], [2.117, 5.5, 18.116], [0.82, 9.144, 22.252], [6.071, 5.645, 22.256], [4.636, 7.468, 19.749], [10.132, 7.285, 19.471], [9.906, 0.4, 21.769], [1.935, 3.896, 21.967], [9.946, 9.148, 23.72], [9.944, 2.148, 23.722], [8.614, 2.304, 19.474], [9.948, 5.646, 23.728], [9.995, 2.922, 9.303], [8.535, 7.816, 18.159], [2.122, 9.631, 17.758], [9.928, 3.854, 19.691], [7.185, 3.897, 21.966], [3.485, 5.808, 19.584], [0.553, 2.119, 20.164], [2.067, 0.749, 16.147], [4.656, 0.395, 21.772], [7.507, 5.645, 23.785], [4.697, 9.146, 23.73], [3.348, 3.668, 18.269], [7.166, 1.921, 18.109], [8.652, 0.396, 23.354], [2.94, 0.756, 18.68], [4.697, 5.643, 23.725], [8.656, 7.395, 23.356], [1.94, 7.395, 21.966], [3.402, 3.893, 23.356], [7.504, 2.148, 23.783], [7.187, 7.394, 21.968], [6.067, 2.147, 22.256], [7.506, 9.144, 23.782], [9.878, 0.532, 19.618], [5.73, 7.221, 18.169], [6.068, 9.144, 22.257], [6.395, 3.914, 18.144], [0.394, 3.87, 17.918], [0.817, 2.146, 22.253], [6.418, 6.028, 16.17], [8.654, 3.896, 23.355], [1.931, 0.395, 21.965], [3.005, 4.939, 15.022], [0.819, 5.646, 22.256], [5.414, 0.952, 17.836], [7.265, 5.867, 17.981], [4.662, 7.401, 21.775], [4.694, 2.145, 23.724], [8.079, -0.079, 18.502], [7.061, 4.056, 14.933], [3.552, 3.532, 11.761], [3.687, 1.959, 16.898], [3.004, -0.234, 14.483], [3.374, 8.922, 19.269], [10.798, 0.146, 17.932], [6.789, 5.843, 13.512], [1.204, 5.248, 16.167], [5.261, 7.83, 14.178], [7.624, 8.751, 14.133], [0.684, 2.657, 13.169], [6.886, 0.584, 10.431], [6.891, -0.117, 12.718], [9.532, 8.526, 13.225], [10.123, 0.944, 15.956], [8.993, 9.596, 16.104], [2.365, 5.28, 11.704], [1.38, 8.971, 14.406], [8.896, 4.997, 16.57]]}, "run_times": ["melt and quench of 2 cells with the learned potential PET-MAD, 64 runs (164 atoms): 2,063 to 4,478 s each on 4 vCPUs (AMD EPYC, Intel Xeon).", "r²SCAN relaxation, 128 runs (164 atoms): 134 to 1,118 s each on 16 vCPUs (AMD EPYC, Intel Xeon).", "HSE06 single point, 4 runs (164 atoms): 460 to 933 s each on 16 vCPUs (AMD EPYC, Intel Xeon)."]}